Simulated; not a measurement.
{"formula": "Y2NiZn3", "space_group": "Pmm2", "property": "relaxed structure and formation energy", "method": {"name": "r²SCAN", "program": "dft", "known_error": "On alloys and other crystals with few anions or none in our tests, it missed measured formation enthalpies by 0.05 eV per atom and volumes by 1.5% on average. Its competing phases and elements may have used any of our builds. Put on one zero, their energies agreed within 0.13 meV per atom in nine of ten, but about one magnetic run in fifty ended in another state."}, "notes": ["A learned potential took the relaxation's first steps, and DFT finished it. No distortion of lower symmetry was looked for, except any that an order of spins or orbitals brings, so the crystal may be unstable against one.", "The hull is built from a list of measured and predicted phases of these elements, in the same method. Most of those were relaxed by a learned potential and then loosely by DFT, which in a few left the potential's cell as it was.", "In our tests the cohesive energies of 22 transition metals missed by 0.4 eV per atom on average, and a compound carries its elements' errors in proportion.", "The states at the Fermi level are averaged over about 0.1 eV.", "A label such as Y1 counts that element's sites, in the structure's order.", "The formation energy is relative to hcp Y (ferromagnetic in r²SCAN, unlike the real metal; the moments lower that metal by about 40 meV per Y atom), ferromagnetic fcc Ni and hcp Zn.", "Our list of phases has no other structure of this formula, so none was compared."], "structure": {"cell": {"a": 3.601, "b": 4.301, "c": 7.452}, "sites": [["Y", "1a", 0, 0, 0], ["Y", "1b", 0, 0.5, 0.4616], ["Ni", "1c", 0.5, 0, 0.3106], ["Zn", "1c", 0.5, 0, 0.6413], ["Zn", "1d", 0.5, 0.5, 0.1465], ["Zn", "1d", 0.5, 0.5, 0.8094]], "relaxed_in": "r²SCAN", "before_relaxation": {"source": "a calculated one from the Alexandria database", "space_group": "Pmm2", "cell": {"a": 3.609, "b": 4.327, "c": 7.574}, "sites": [["Y", "1a", 0, 0, 0], ["Y", "1b", 0, 0.5, 0.4564], ["Ni", "1c", 0.5, 0, 0.3082], ["Zn", "1c", 0.5, 0, 0.6377], ["Zn", "1d", 0.5, 0.5, 0.1432], ["Zn", "1d", 0.5, 0.5, 0.8074]]}}, "values": {"formation_energy_eV_per_atom": -0.408, "energy_above_hull_meV_per_atom": 36, "cohesive_energy_eV_per_atom": 3.29, "band_gap_eV": 0.0, "states_at_fermi_level_per_eV_per_atom": 0.7, "unenhanced_sommerfeld_coefficient_mJ_per_K2_per_mol_of_atoms": 1.64, "density_g_per_cm3": 6.23, "volume_Å3_per_atom": 19.23, "magnetic_order": "none", "dimensions_of_bonding": 3, "is_polar": true, "nearest_neighbours_Å": {"Ni–Zn": 2.46, "Zn–Zn": 2.49, "Y–Ni": 2.93, "Y–Zn": 2.96}, "neighbours": {"Y1": "2 Ni at 2.93 Å, 10 Zn (4 at 3.01, 4 at 3.14 and 2 at 3.22 Å) and 2 Y at 3.60 Å", "Y2": "8 Zn (2 at 2.96, 4 at 3.11 and 2 at 3.16 Å), 4 Ni at 3.02 Å and 2 Y at 3.60 Å", "Ni": "3 Zn (1 at 2.46 and 2 at 2.47 Å) and 6 Y (2 at 2.93 and 4 at 3.02 Å)", "Zn1": "1 Ni at 2.46 Å, 2 Zn at 2.49 Å and 6 Y (4 at 3.11 and 2 at 3.22 Å)", "Zn2": "2 Ni at 2.47 Å, 1 Zn at 2.51 Å and 6 Y (2 at 2.96 and 4 at 3.01 Å)", "Zn3": "3 Zn (2 at 2.49 and 1 at 2.51 Å) and 6 Y (4 at 3.14 and 2 at 3.16 Å)"}, "shortest_distances_of_other_pairs_Å": {"Ni–Ni": 3.6}, "lowest_mixture_of_other_formulas": [{"formula": "YZn2", "space_group": "Imma", "share_of_atoms": 0.5, "formation_energy_eV_per_atom": -0.453, "structure_is_by_analogy": true}, {"formula": "YNiZn", "space_group": "Pnma", "share_of_atoms": 0.5, "formation_energy_eV_per_atom": -0.434, "structure_is_by_analogy": true}], "energy_above_that_mixture_meV_per_atom": 36}, "notes_on_the_results": {"notes": ["No lower state came from starting with parallel spins."]}, "run_times": {"relaxation_and_ground_state": ["The learned potential PET-OMat, first guess at the structure, which DFT may not use (6 atoms): 9 s on 4 vCPUs (AMD EPYC).", "r²SCAN single point, 5 runs (6 atoms): from 10 s (280 k-points, light settings) to 21 s (770 k-points) on 4 vCPUs (AMD EPYC), summing to 80 s.", "r²SCAN relaxation (6 atoms, 336 k-points, 5 steps): 26 s on 4 vCPUs (AMD EPYC).", "r²SCAN relaxation (6 atoms, 770 k-points, 4 steps): 16 s on 16 vCPUs (AMD EPYC).", "r²SCAN single point with band energies (6 atoms, 392 k-points, bands at 324 k-points): 9 s on 16 vCPUs (AMD EPYC).", "Together these used 14 vCPU-minutes."]}}